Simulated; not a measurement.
{"formula": "MnSn", "space_group": "P6_3/mmc", "property": "relaxed structure and formation energy", "method": {"name": "r²SCAN", "program": "dft", "known_error": "On magnetic metals in our tests, it missed measured formation enthalpies by 0.08 eV per atom and volumes by 2% on average. Its competing phases and elements may have used any of our builds. Put on one zero, their energies agreed within 0.13 meV per atom in nine of ten, but about one magnetic run in fifty ended in another state."}, "notes": ["The values with spin–orbit coupling rest on a further run, with no atom moved and the spins started along c. All the others leave it out.", "The hull is built from a list of measured and predicted phases of these elements, in the same method. Most of those were relaxed by a learned potential and then loosely by DFT, which in a few left the potential's cell as it was.", "In our tests the cohesive energies of 22 transition metals missed by 0.4 eV per atom on average, and a compound carries its elements' errors in proportion.", "The states at the Fermi level are averaged over about 0.1 eV.", "The relaxed crystal is itself among the listed phases, one from the Materials Project.", "r²SCAN puts grey tin, the reference for Sn, about 0.1 eV per atom too far below white tin, the metal (against the real difference in Mehl et al., arXiv:2010.07168). So a metal's formation energy can be about 0.1 eV too high for each Sn atom, as our fit to measured intermetallics also finds, with a wide scatter. That changes its energy above the hull only where elemental Sn is a competing phase.", "r²SCAN can give a metal moments that are too large, or that the real one lacks, and can choose the wrong order.", "r²SCAN's large moments on Mn made several metals' volumes over 5% too large in our tests."], "caution": "Some of these results are doubtful; see the notes after them.", "structure": {"cell": {"a": 4.027, "c": 5.919}, "sites": [["Mn", "2a", 0, 0, 0], ["Sn", "2c", "1/3", "2/3", 0.25]], "relaxed_in": "r²SCAN", "before_relaxation": {"source": "a calculated one from the Open Quantum Materials Database", "space_group": "Pnma", "cell": {"a": 5.969, "b": 3.892, "c": 6.69}, "sites": [["Mn", "4c", 0.0065, 0.25, 0.2092], ["Sn", "4c", 0.2074, 0.25, 0.5853]]}}, "values": {"formation_energy_eV_per_atom": 0.013, "energy_above_hull_meV_per_atom": 65, "cohesive_energy_eV_per_atom": 3.23, "band_gap_eV": 0.0, "states_at_fermi_level_per_eV_per_atom": 0.36, "unenhanced_sommerfeld_coefficient_mJ_per_K2_per_mol_of_atoms": 0.84, "density_g_per_cm3": 6.94, "volume_Å3_per_atom": 20.79, "magnetic_order": "ferromagnetic", "kind_of_order_is_decided_in_this_method": false, "net_moment_μB_per_formula_unit": 3.26, "formation_energy_with_spin_orbit_eV_per_atom": 0.013, "band_gap_with_spin_orbit_eV": 0.0, "states_at_fermi_level_with_spin_orbit_per_eV_per_atom": 0.35, "dimensions_of_bonding": 3, "is_polar": false, "nearest_neighbours_Å": {"Mn–Sn": 2.76}, "neighbours": {"Mn": "6 Sn at 2.76 Å and 2 Mn at 2.96 Å", "Sn": "6 Mn at 2.76 Å [distorted trigonal prism]"}, "shortest_distances_of_other_pairs_Å": {"Sn–Sn": 3.76}, "lowest_mixture_of_other_formulas": [{"formula": "Mn3Sn2", "space_group": "Pnma", "share_of_atoms": 0.833, "formation_energy_eV_per_atom": -0.062, "structure_is_from": "the Materials Project"}, {"formula": "Sn", "share_of_atoms": 0.167}], "energy_above_that_mixture_meV_per_atom": 65}, "notes_on_the_results": {"notes": ["DFT reaches this structure both by itself and after a learned potential has taken the relaxation's first steps. No distortion of lower symmetry was looked for, except any that an order of spins or orbitals brings, so the crystal may be unstable against one.", "The crystal's relaxation began in space group Pnma with 8 atoms in the primitive cell, and ended within 0.03 Å of the higher symmetry of space group P6_3/mmc.", "The formation energy is relative to antiferromagnetic δ-Mn (lower in r²SCAN than its usual form) and grey Sn.", "Another structure of this formula, one built by analogy with a form of FeSn, in space group P6/mmm, lies 55 meV per atom below the crystal. That structure has a formation energy of −0.041 eV per atom and 20.0 Å³ per atom, and is listed with 6 atoms in its primitive cell. On its own mesh of k-points, that structure's gap is zero in r²SCAN.", "The magnetic order is undecided, since the lowest states are too close to rank with confidence."]}, "run_times": {"relaxation_and_ground_state": ["The learned potential PET-OMat, first guess at the structure, which DFT may not use (8 atoms): 11 s on 4 vCPUs (AMD EPYC).", "r²SCAN single point, 12 runs (8 atoms, spin-polarised): from 10 s (72 k-points) to 35 s (280 k-points, light settings) on 4 vCPUs (Intel Xeon), summing to 3.9 min.", "r²SCAN single point, 15 runs (spin-polarised): from 9 s (8 atoms, 280 k-points, light settings) to 36 s (16 atoms, 150 k-points, light settings) on 16 vCPUs, summing to 4.7 min.", "r²SCAN relaxation, 10 runs (spin-polarised): from 16 s (8 atoms, 224 k-points, 2 steps) to 56 s (16 atoms, 112 k-points, 7 steps) on 16 vCPUs, summing to 5.1 min.", "r²SCAN relaxation (8 atoms, 90 k-points, spin-polarised, 5 steps): 18 s on 4 vCPUs (Intel Xeon).", "r²SCAN single point with band energies (4 atoms, 2,592 k-points, bands at 406 k-points, spin-polarised): 22 s on 16 vCPUs (Intel Xeon).", "r²SCAN single point with density of states (4 atoms, 1,960 k-points, spin-polarised): 20 s on 16 vCPUs (Intel Xeon).", "r²SCAN+SOC single point with density of states (4 atoms, 1,960 k-points): 41 s on 16 vCPUs (Intel Xeon).", "Together these used 3.3 vCPU-hours."]}}